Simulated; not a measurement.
{"material": "amorphous SiO₂/largely crystalline HfO₂ with an oxide layer of 75% Ca and 25% Ra", "family": "dipole layers between amorphous silica and largely crystalline hafnia", "design": {"dopant": "Ca", "codopant": "Ra", "share": 25}, "added_cations_1e14_per_cm2": {"Ca": 5.44, "Ra": 1.81}, "method": "Learned potentials made this structure. NEP89 quenched the two films, and PET-MAD relaxed them, and then, with every mass set to 25 u, melted the middle of the stack at 5000 K, held it at 3200 K for 4.5 ps, cooled it to 1400 K in 9 ps and then to 100 K, and relaxed it. r²SCAN at 500 eV (PAW, Γ point, dipole correction) then relaxed it for up to 12 steps, towards 0.12 eV/Å. Atoms tagged 0 stayed where the potentials put them, and those tagged 2 moved as one body. The undoped stacks' and crystalline oxides' values were calculated beforehand in the DFT code, with the same PAW files. A threshold shift is the vacuum step of a blank, which is the same stack with a layer of HfO₂, less this stack's.", "check_against_measurements": "This method missed its check: for six elements, differences between mean shifts were 0.32 V off, where 0.25 was allowed and predicting no change gives 0.44. That supports a large change's direction, and not its size. The other quantities are unchecked. No measured shift was compared for Ca. No measured shift was compared for Ra.", "limits": "There is no silicon channel, gate metal or fixed charge, and the layer was put at the interface by hand. The potentials have no explicit long-range electrostatics. PET-MAD's energies favour large dipoles more than r²SCAN's do, so it probably exaggerates differences between layers. The slab's free faces can set its gap. The melt's height is fixed by an assumed volume for each oxide, which the added thickness mostly repeats.", "note": "This is one small glass. Its step scatters from glass to glass by 0.6 to 1.2 V, depending on the layer, so only the mean of many is a prediction. A state's shares are as the DFT code divides it among the atoms, and another division would give other shares.", "zero_of_the_shifts": "The blank only adds HfO₂ to HfO₂, which should shift nothing, yet its vacuum step lies 0.26 ± 0.05 V from that of the stack with no layer, for an unknown cause. So the zero of these shifts is unsure by about that much, and those from the blank were mostly more negative than the measured ones.", "threshold_shift_of_all_cells_V": {"mean": -1.107, "standard_error": 0.083, "cells": 127, "mean_from_the_stack_with_no_layer": -0.846}, "r2SCAN": {"vacuum_step_hafnia_less_silica_eV": -0.094, "slab_gap_eV": 4.072, "highest_filled_state_shares": {"O": 0.94, "Si": 0.0, "Hf": 0.03, "Ca": 0.01, "Ra": 0.02}, "lowest_empty_state_shares": {"O": 0.69, "Si": 0.17, "Hf": 0.05, "Ca": 0.09, "Ra": 0.01}, "threshold_shift_V": -1.45, "largest_force_left_eV_per_angstrom": 0.08, "dopants": {"Ca": {"effective_coordination_number": 4.86, "oxygen_bond_angstrom": 2.303, "share_of_its_oxygens_on_Si": 0.56, "share_of_its_oxygens_on_Hf": 0.6}, "Ra": {"effective_coordination_number": 7.41, "oxygen_bond_angstrom": 2.875, "share_of_its_oxygens_on_Si": 0.33, "share_of_its_oxygens_on_Hf": 0.73}}, "Si_O_Si_bridges": 41, "oxygens_on_one_Si": 14, "O_O_bonds": 0}, "structure_from_the_learned_potentials": {"cell_angstrom": [10.5, 10.5, 29.0], "elements": "O Si Si Si O O O Si O O O O O O O Si O O Si Si O O Si O O Si O O Si O Si O Si O Si O O O Si O O O O O Si Si O O O Si O O O O Si O O Si O O O O O Si O Si O Si Si Si O O O O O Hf O Hf O O Hf Hf Hf Hf Hf O O O Hf O O O O Hf O Hf O O O O O O O O O O O O O Hf O Hf Hf O Hf Hf O O O O Hf Hf O O O Hf O O Hf O Hf Hf Hf O O O Hf O O O O Hf O O Ca Ca Ca O O Ca O Ca O Ra Ca Ra O O O O", "tags": "1110101001101010110001001000111010000111111011110110101010000101001110101111211111112121212222212212122212221221222111112111222111222211221221211111111111111111", "positions_angstrom": [[0.872, 9.482, 13.964], [6.176, 8.436, 10.404], [2.355, 5.39, 13.684], [6.634, 8.382, 7.52], [7.677, 1.796, 15.806], [3.826, 2.789, 8.835], [1.629, 2.775, 15.856], [9.465, 2.589, 8.288], [0.504, 2.255, 7.824], [9.527, 10.094, 12.053], [0.241, 5.484, 10.489], [0.215, 10.23, 7.782], [2.479, 5.672, 12.098], [9.564, 5.928, 6.101], [7.468, 5.841, 14.424], [0.152, 10.073, 6.146], [9.832, 0.321, 16.773], [5.993, 6.843, 10.372], [8.408, 1.641, 5.852], [4.251, 2.934, 7.296], [5.741, 6.997, 7.522], [4.844, 4.302, 10.827], [5.97, 5.375, 7.443], [7.142, 5.053, 6.38], [7.139, 4.933, 11.708], [5.689, 0.572, 6.114], [8.088, 7.968, 6.977], [10.138, 7.206, 8.411], [2.045, 1.351, 11.311], [3.124, 6.672, 14.424], [6.129, 5.213, 10.44], [8.391, 1.663, 7.486], [1.841, 5.867, 10.655], [6.766, 9.087, 8.963], [2.854, 0.858, 6.159], [1.548, 0.157, 5.487], [4.211, 0.313, 5.444], [1.298, 0.811, 9.999], [10.497, 7.022, 9.937], [5.243, 5.793, 13.275], [5.408, 7.56, 15.402], [9.22, 3.968, 15.395], [1.576, 7.437, 10.229], [4.683, 4.481, 6.996], [0.048, 0.124, 13.238], [4.725, 10.363, 12.053], [8.702, 7.974, 13.456], [9.174, 2.246, 9.818], [3.076, 2.492, 6.234], [4.683, 6.278, 14.712], [2.584, 2.872, 11.134], [6.43, 4.784, 8.879], [7.305, 8.992, 11.441], [9.149, 4.119, 7.892], [8.777, 8.646, 12.014], [2.651, 0.53, 7.769], [4.844, 5.148, 15.914], [9.586, 7.378, 6.878], [9.504, 0.503, 5.453], [8.792, 3.213, 5.453], [6.974, 1.133, 5.263], [2.71, 5.027, 9.595], [6.045, 9.573, 6.608], [6.67, 4.98, 13.29], [5.433, 1.809, 7.15], [8.686, 4.574, 6.398], [0.941, 1.345, 12.541], [8.749, 0.599, 15.653], [3.519, 3.721, 10.107], [1.196, 0.878, 8.403], [9.429, 7.741, 10.876], [10.424, 8.464, 5.981], [1.848, 10.168, 18.485], [3.218, 0.392, 11.744], [1.531, 7.851, 20.0], [10.142, 4.253, 19.663], [10.157, 1.341, 21.922], [6.812, 3.908, 19.612], [5.045, 2.547, 20.005], [2.898, 4.941, 17.623], [7.444, 7.88, 15.097], [3.092, 3.795, 19.568], [8.321, 6.765, 18.297], [5.033, 6.265, 17.757], [6.657, 5.12, 23.31], [1.242, 7.146, 16.555], [4.908, 9.072, 23.675], [6.594, 3.028, 17.804], [4.908, 7.704, 22.205], [6.567, 3.535, 14.026], [3.153, 3.87, 21.725], [6.657, 6.588, 21.916], [10.16, 3.869, 21.728], [10.156, 5.119, 23.313], [3.155, 1.34, 21.919], [3.085, 9.12, 19.562], [4.904, 3.823, 23.675], [1.41, 9.069, 23.676], [1.562, 5.114, 19.804], [10.156, 6.588, 21.92], [6.991, 0.367, 18.808], [1.409, 3.822, 23.687], [1.406, 1.012, 23.737], [8.407, 1.015, 23.736], [9.613, 1.024, 14.24], [8.403, 6.267, 23.734], [6.664, 3.868, 21.727], [4.908, 1.013, 23.729], [1.452, 2.596, 20.071], [4.908, 2.454, 22.204], [6.664, 9.117, 21.722], [7.422, 3.839, 15.941], [1.406, 7.704, 22.202], [1.406, 6.265, 23.734], [8.408, 7.706, 22.202], [3.466, 3.392, 16.122], [8.247, 8.168, 19.806], [6.414, 7.793, 17.978], [8.438, 2.729, 20.128], [3.503, 7.633, 18.035], [10.157, 10.366, 23.308], [5.312, 1.49, 18.158], [10.194, 5.993, 18.347], [3.109, 4.056, 14.151], [3.159, 6.589, 21.92], [6.659, 10.369, 23.306], [10.159, 9.118, 21.721], [4.843, 8.0, 20.186], [6.375, 9.117, 19.524], [8.254, 5.305, 19.766], [1.406, 2.456, 22.211], [8.409, 2.458, 22.209], [3.156, 10.365, 23.306], [8.412, 3.823, 23.686], [5.889, 0.969, 11.808], [10.204, 3.282, 18.031], [3.156, 5.118, 23.311], [6.661, 1.34, 21.917], [8.797, 7.502, 16.395], [4.909, 6.266, 23.737], [8.41, 9.072, 23.678], [1.699, 6.628, 18.387], [3.156, 9.117, 21.72], [0.814, 5.371, 14.125], [1.174, 1.665, 17.744], [0.107, 7.48, 14.771], [6.106, 1.223, 14.206], [4.74, 1.789, 16.065], [5.006, 5.085, 19.32], [0.268, 3.107, 14.008], [4.622, 10.145, 18.675], [0.395, 4.757, 16.485], [4.848, 9.154, 10.915], [3.036, 9.43, 15.686], [7.625, 0.882, 10.348], [9.61, 0.022, 19.404], [7.726, 9.88, 15.175], [7.068, 5.438, 17.358], [3.383, 2.443, 18.048], [4.763, 9.937, 13.605]]}, "structure_after_r2SCAN": {"cell_angstrom": [10.5, 10.5, 29.0], "elements": "O Si Si Si O O O Si O O O O O O O Si O O Si Si O O Si O O Si O O Si O Si O Si O Si O O O Si O O O O O Si Si O O O Si O O O O Si O O Si O O O O O Si O Si O Si Si Si O O O O O Hf O Hf O O Hf Hf Hf Hf Hf O O O Hf O O O O Hf O Hf O O O O O O O O O O O O O Hf O Hf Hf O Hf Hf O O O O Hf Hf O O O Hf O O Hf O Hf Hf Hf O O O Hf O O O O Hf O O Ca Ca Ca O O Ca O Ca O Ra Ca Ra O O O O", "tags": "1110101001101010110001001000111010000111111011110110101010000101001110101111211111112121212222212212122212221221222111112111222111222211221221211111111111111111", "positions_angstrom": [[0.927, 9.641, 13.788], [6.187, 8.452, 10.413], [2.576, 5.598, 13.549], [6.634, 8.382, 7.52], [7.808, 2.024, 15.709], [3.826, 2.789, 8.835], [1.832, 3.057, 15.703], [9.465, 2.589, 8.288], [0.504, 2.255, 7.824], [9.496, 10.276, 11.976], [0.466, 5.626, 10.472], [0.215, 10.23, 7.782], [2.736, 5.942, 11.969], [9.564, 5.928, 6.101], [7.638, 6.032, 14.364], [0.152, 10.073, 6.146], [10.006, 0.607, 16.67], [5.926, 6.871, 10.331], [8.408, 1.641, 5.852], [4.251, 2.934, 7.296], [5.741, 6.997, 7.522], [4.925, 4.276, 10.848], [5.97, 5.375, 7.443], [7.142, 5.053, 6.38], [7.261, 5.072, 11.63], [5.689, 0.572, 6.114], [8.088, 7.968, 6.977], [10.138, 7.206, 8.411], [2.1, 1.489, 11.246], [3.305, 6.888, 14.316], [6.16, 5.252, 10.434], [8.391, 1.663, 7.486], [2.067, 6.05, 10.536], [6.766, 9.087, 8.963], [2.854, 0.858, 6.159], [1.548, 0.157, 5.487], [4.211, 0.313, 5.444], [1.331, 0.84, 9.989], [10.652, 7.138, 9.904], [5.448, 6.062, 13.174], [5.56, 7.768, 15.353], [9.409, 4.187, 15.306], [1.743, 7.58, 10.017], [4.683, 4.481, 6.996], [0.08, 0.295, 13.137], [4.824, 10.514, 12.008], [8.828, 8.153, 13.454], [9.216, 2.268, 9.815], [3.076, 2.492, 6.234], [4.858, 6.505, 14.616], [2.524, 3.046, 11.046], [6.43, 4.784, 8.879], [7.39, 8.93, 11.396], [9.149, 4.119, 7.892], [8.88, 8.754, 11.993], [2.651, 0.53, 7.769], [5.06, 5.368, 15.804], [9.586, 7.378, 6.878], [9.504, 0.503, 5.453], [8.792, 3.213, 5.453], [6.974, 1.133, 5.263], [2.925, 5.163, 9.499], [6.045, 9.573, 6.608], [6.835, 5.187, 13.226], [5.433, 1.809, 7.15], [8.686, 4.574, 6.398], [1.006, 1.492, 12.461], [8.88, 0.825, 15.589], [3.586, 3.795, 10.075], [1.196, 0.878, 8.403], [9.682, 7.904, 10.905], [10.424, 8.464, 5.981], [2.13, 10.439, 18.31], [3.374, 0.642, 11.612], [1.795, 8.151, 19.855], [10.391, 4.522, 19.533], [10.411, 1.659, 21.786], [7.048, 4.192, 19.487], [5.277, 2.842, 19.87], [3.095, 5.191, 17.488], [7.624, 8.072, 15.15], [3.323, 4.076, 19.434], [8.592, 7.042, 18.213], [5.306, 6.579, 17.616], [6.911, 5.438, 23.174], [1.465, 7.389, 16.428], [5.162, 9.39, 23.538], [6.808, 3.32, 17.68], [5.162, 8.022, 22.068], [6.718, 3.742, 13.937], [3.407, 4.188, 21.588], [6.911, 6.906, 21.78], [10.414, 4.187, 21.591], [10.41, 5.437, 23.177], [3.409, 1.658, 21.783], [3.346, 9.405, 19.42], [5.158, 4.141, 23.539], [1.664, 9.387, 23.54], [1.814, 5.407, 19.702], [10.41, 6.906, 21.784], [7.218, 0.694, 18.703], [1.663, 4.14, 23.551], [1.66, 1.33, 23.601], [8.661, 1.333, 23.6], [9.686, 1.22, 14.137], [8.657, 6.585, 23.598], [6.918, 4.186, 21.591], [5.162, 1.331, 23.593], [1.687, 2.886, 19.938], [5.162, 2.772, 22.067], [6.918, 9.435, 21.585], [7.606, 4.088, 15.842], [1.66, 8.022, 22.065], [1.66, 6.583, 23.598], [8.662, 8.024, 22.066], [3.676, 3.648, 16.007], [8.496, 8.463, 19.677], [6.72, 8.12, 17.764], [8.688, 3.036, 19.991], [3.746, 7.902, 17.905], [10.411, 10.684, 23.171], [5.536, 1.765, 18.03], [10.449, 6.248, 18.244], [3.378, 4.295, 14.006], [3.413, 6.907, 21.784], [6.913, 10.687, 23.17], [10.413, 9.436, 21.584], [5.12, 8.296, 20.029], [6.646, 9.422, 19.364], [8.488, 5.591, 19.639], [1.66, 2.774, 22.074], [8.663, 2.776, 22.072], [3.41, 10.683, 23.17], [8.666, 4.141, 23.549], [6.041, 1.048, 11.729], [10.462, 3.551, 17.904], [3.41, 5.436, 23.175], [6.915, 1.658, 21.78], [9.099, 7.674, 16.289], [5.163, 6.584, 23.601], [8.664, 9.39, 23.541], [1.947, 6.894, 18.265], [3.41, 9.435, 21.583], [1.029, 5.554, 13.964], [1.39, 1.909, 17.566], [0.304, 7.662, 14.64], [6.229, 1.425, 14.135], [4.936, 2.05, 15.944], [5.248, 5.39, 19.167], [0.402, 3.305, 13.918], [4.879, 10.403, 18.49], [0.603, 5.024, 16.36], [4.908, 9.233, 10.943], [3.18, 9.606, 15.676], [7.767, 0.829, 10.38], [9.889, 0.396, 19.345], [7.862, 10.073, 15.173], [7.302, 5.739, 17.23], [3.6, 2.719, 17.922], [4.839, 10.16, 13.564]]}, "run_times": ["melt and quench of 2 cells with the learned potential PET-MAD, 64 runs (160 atoms): 3,443 to 6,582 s each on 4 vCPUs (AMD EPYC, Intel Xeon).", "r²SCAN relaxation, 127 runs (160 atoms): 231 to 2,718 s each on 16 vCPUs (AMD EPYC, Intel Xeon).", "HSE06 single point, 4 runs (160 atoms): 812 to 946 s each on 16 vCPUs (Intel Xeon)."]}